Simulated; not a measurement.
{"formula": "Mn2C", "space_group": "Pnnm", "property": "a calculation that gave no result", "of": {"calculation": "the vibrations' shifts with pressure"}, "method": {"name": "the vibrations' shifts with pressure, for the crystal as relaxed in r²SCAN", "program": "dft"}, "notes": ["The remaining notes are on the crystal's structure and ground state.", "r²SCAN can give a metal moments that are too large, or that the real one lacks, and can choose the wrong order."], "caution": "Some of these results are doubtful; see the notes after them.", "structure": {"cell": {"a": 4.606, "b": 4.713, "c": 2.92}, "sites": [["Mn", "4g", 0.287, 0.3119, 0], ["C", "2a", 0, 0, 0]], "relaxed_in": "r²SCAN", "starting_structure": "a calculated one, made by putting other elements into a structure from the Materials Project or the Crystallography Open Database and relaxing it with the learned potential PET-OMat"}, "ground_state": {"method": "r²SCAN", "program": "dft", "energy_above_hull_meV_per_atom": 0, "magnetic_order": "ferromagnetic"}, "notes_on_the_results": {"notes": ["No shifts with pressure are given, since the cell's shape doesn't follow smoothly."]}, "run_times": {"this_calculation": ["r²SCAN relaxation in a fixed cell, 8 runs (6 atoms, 1,344 k-points, spin-polarised): from 11 s (1 step) to 26 s (4 steps) on 16 vCPUs (AMD EPYC), summing to 2.2 min."]}}